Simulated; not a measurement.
{"formula": "NbCr2P", "space_group": "Cmcm", "property": "altermagnetism and spin splitting", "method": {"name": "r²SCAN", "program": "dft", "known_error": "Its classing of a given order agreed with a second analysis for all 137 antiferromagnets in our tests, so it is as sure as the calculated order and structure."}, "notes": ["The remaining notes are on the crystal's structure and ground state.", "r²SCAN puts the magnetic metals Cr, Fe and Co too low in energy beside many of their compounds, so one that has been made can seem unstable, most of all where that element is among its competing phases.", "r²SCAN can give a metal moments that are too large, or that the real one lacks, and can choose the wrong order."], "structure": {"cell": {"a": 3.525, "b": 9.002, "c": 6.99}, "sites": [["Nb", "4c", 0, 0.0539, 0.25], ["Cr", "8f", 0, 0.3585, 0.0557], ["P", "4c", 0, 0.7643, 0.25]], "relaxed_in": "r²SCAN", "starting_structure": "a calculated one from the Alexandria database"}, "values": {"is_altermagnet": false, "largest_spin_moment_within_a_sphere_μB": 2.26, "best_other_order_less_best_altermagnet_meV_per_magnetic_atom": -150}, "ground_state": {"method": "r²SCAN", "program": "dft", "energy_above_hull_meV_per_atom": 162, "magnetic_order": "antiferromagnetic"}, "notes_on_the_results": {"notes": ["In the calculated order, spins are opposed in all of the Cr–Cr pairs at 2.66 Å and in all at 2.72 Å. The real crystal's pattern can be another.", "It isn't an altermagnet, since an inversion takes one spin's atoms to the other's, which makes the two spins' bands the same at every k-point. Of the orders that were searched, the best altermagnet lies 150 meV per Cr higher. That compares the best order of each sort on the structure and k-points of the search's rougher runs, and so leaves out what each gains by relaxing."]}}